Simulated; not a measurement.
{"property": "XPS core-level shifts at a defect", "host": "crystalline InGaZnO₄, with Ga and Zn ordered in rows", "formula": "InGaZnO4", "space_group": "P2/m", "defect": "F on a site of O next to N on a site of O", "symbol": "F_O–N_O(0)", "charge": 0, "series": ["Core-level shifts of F in crystalline InGaZnO₄, with Ga and Zn ordered in rows", "Core-level shifts of N in crystalline InGaZnO₄, with Ga and Zn ordered in rows", "Core-level shifts of the host's atoms around a guest on a site of O next to N on a site of O in crystalline InGaZnO₄, with Ga and Zn ordered in rows"], "method": "Every value is calculated by DFT, and not measured, in the plane-wave PAW program VASP 6.6.1. The cell has 168 sites, on a lattice from r²SCAN in our DFT code, with one mean-value k-point, a cutoff of 410 eV, a finer grid for the density than usual and the PAW files F, Ga_d_GW, In_d, N, O and Zn. The start is the lowest state of this charge in an earlier search of many sites, shapes and spins, in r²SCAN and HSE06. Its relaxation is in the meta-GGA r²SCAN, as a closed shell. That state's bonds, charges and core levels are used to choose at most three atoms, within 5.5 Å of the defect. On that structure, r²SCAN, the screened hybrid HSE06 and the GGA PBEsol give each one's binding energy as the difference of two total energies (ΔSCF), without and with a whole core hole. Its electron leaves the cell, the valence electrons relax, and the atoms and the other core electrons are held. The hole has no spin, and there is no spin–orbit coupling. Such an energy holds a constant of the PAW file, so only its shift is given, from a reference in the same supercell. Our own code aligns each cell with the perfect one by its far atoms' core levels, and takes out the potential of a charged defect's images, as Kumagai and Oba's point charges (Phys. Rev. B 89, 195205) in the crystal's calculated static permittivity. Bader charges are from critic2, with the smooth valence density summed in the whole density's basins, so they can differ from all-electron ones. The warm-ups start from neutral atoms' density, which in a charged cell draws a harmless warning from VASP's mixer (BRMIX).", "definitions": "A positive shift is to a higher binding energy. It's that between two peaks of one sample, with one Fermi level, in the limit of few defects. A defect that moves the Fermi level also moves all the peaks together, which isn't counted. A charged defect's own potential is counted, with no screening by free carriers or by a nearby defect of the other sign. The initial-state part is from the Kohn–Sham core level in the ground state, and the screening part is the rest, which is negative where the electrons screen the hole better than at the reference. The final state is the one that an SCF with a closed shell reached, and there are no satellites, widths or intensities. Few atoms lie beside a dilute defect, so a shift doesn't show that its peak could be seen. A small v is a vacancy.", "lab_check": "This method missed its lab check, whose mark was a mean miss of 25%. On 36 shifts of a host's atom with one or two known bonds changed, r²SCAN's mean miss was 0.63 eV, or 56% of the measured shifts' mean size (59% in HSE06 and 52% in PBEsol). Of the 34 that were measured at 0.3 eV or more, it gave 33 the right sign and 1 almost no shift, but it gave the smaller shift of Si–H in silicon the wrong sign. All are lines of O, C, Si, Ge or As, so no metal's line was checked, and none was measured at a lone defect in a bulk crystal. They are of the same bond at a surface, at an interface or in a film, where its strain, screening and charge differ. Our shift was too large in 13 of the 14 where our defect was charged (mostly O–H), and too small in 15 of the 22 where it was neutral. On 6 shifts between two forms of a guest, mostly in heavily doped or implanted samples, r²SCAN's mean miss was 2.55 eV (89%), with every sign right. Most of that miss is from two shifts in SiO₂ between forms of opposite charge, which it made about 2.5 times too large.", "known_error": "In our tests in r²SCAN, a cell about twice as large moved 35 shifts at 16 charged defects by a mean 0.02 eV (1.5% of their mean size) and at most 0.08, and 12 shifts at 6 neutral ones by a mean 0.04 eV (6%) and at most 0.15, at a deep defect in silicon. A cutoff of 600 eV with harder PAW files for the light elements moved 20 shifts by a mean 0.01 eV (0.7%). Like atoms' core levels in the perfect cells differ by up to 0.04 eV, and mostly by under 0.01, so a shift of under 0.1 eV means little. Searching 61 defects again, with three times the random moves, found a lower state at 7 of their 183 stable charges (4%).", "lines": [{"line": "F 1s", "atom": "F1", "which": "the defect's own F", "neighbours_in_r²SCAN": "1 Ga at 1.92 Å and 2 Zn at 2.06 to 2.22 Å", "Bader_charge_in_r²SCAN_e": -0.81, "against": "the line of F_O(+1) in the same crystal", "shift_eV": {"r²SCAN": -0.32, "HSE06": -0.31, "PBEsol": -0.23}, "agreement_between_methods": "The three methods agree on the sign. They span 0.09 eV, or 31% of their mean size.", "parts_in_r²SCAN_eV": {"initial_state": -0.47, "screening": 0.15}, "alignment_and_images_included_in_r²SCAN_eV": -0.26, "reference_sites_in_r²SCAN": [{"neighbours": "1 Zn at 2.15 Å, 3 In at 2.29 to 2.31 Å and 1 O at 2.78 Å", "Bader_charge_e": -0.81}]}, {"line": "N 1s", "atom": "N2", "which": "the defect's own N", "neighbours_in_r²SCAN": "2 Ga at 1.86 to 1.90 Å and 2 Zn at 1.96 to 2.02 Å", "Bader_charge_in_r²SCAN_e": -1.55, "against": "the line of N_O(-1) in the same crystal", "shift_eV": {"r²SCAN": 0.73, "HSE06": 0.75, "PBEsol": 0.7}, "agreement_between_methods": "The three methods agree on the sign. They span 0.05 eV, or 7% of their mean size.", "parts_in_r²SCAN_eV": {"initial_state": 0.73, "screening": 0.0}, "alignment_and_images_included_in_r²SCAN_eV": 0.29, "reference_sites_in_r²SCAN": [{"neighbours": "2 Ga at 1.87 Å and 2 Zn at 1.93 to 2.07 Å", "Bader_charge_e": -1.57}]}, {"line": "Ga 2p", "atom": "Ga4", "which": "the Ga whose bonds the defect changes most, or one of several such, which is on or near a site of its own, 1.9 Å from the nearest part of the defect", "neighbours_in_r²SCAN": "1 N at 1.90 Å and 4 O at 1.90 to 2.32 Å", "Bader_charge_in_r²SCAN_e": 1.83, "against": "the line of Ga in the perfect crystal", "shift_eV": {"r²SCAN": -0.41, "HSE06": -0.44, "PBEsol": -0.37}, "agreement_between_methods": "The three methods agree on the sign. They span 0.07 eV, or 17% of their mean size.", "parts_in_r²SCAN_eV": {"initial_state": -0.26, "screening": -0.15}, "alignment_and_images_included_in_r²SCAN_eV": 0.0, "reference_sites_in_r²SCAN": [{"neighbours": "5 O at 1.88 to 2.15 Å", "Bader_charge_e": 1.93}]}], "structure_in_r²SCAN": {"shape": "One F lies 0.37 Å from a 4-fold site of O, with 1 Ga at 1.92 Å and 2 Zn at 2.06 to 2.22 Å. One N lies on a 4-fold site of O, with 2 Ga at 1.86 to 1.90 Å and 2 Zn at 1.96 to 2.02 Å. Those two atoms are 2.88 Å apart. The site of O that holds F is of kind 1 of 4, which has 2 Ga at 1.88 to 2.15 Å and 2 Zn at 1.97 Å in the perfect crystal. The site of O that holds N is of kind 2 of 4, which has 2 Ga at 1.89 to 1.90 Å and 2 Zn at 1.99 to 2.34 Å in the perfect crystal.", "largest_force_eV_per_Å": 0.03, "triplet_above_the_closed_shell_at_this_structure_and_k_point_eV": 2.34, "nearest_and_most_shifted_atoms": {"columns": "atom, x, y and z (Å from the defect's middle), Bader charge (e), and initial-state shift (eV; F 1s, Ga 2p, In 3d, N 1s, O 1s and Zn 2p) from its own site in the perfect crystal, or for one of the defect's own atoms from its reference", "rows": ["F1 0.011 0.999 -1.038 -0.81 -0.47", "N2 -0.010 -0.999 1.038 -1.55 +0.73", "Ga3 -0.034 0.777 1.601 +1.81 -0.08", "Ga4 1.568 -1.972 1.464 +1.83 -0.26", "Ga5 1.723 1.865 -1.002 +1.96 +0.43", "Zn6 -1.630 -1.985 1.526 +1.26 -0.13", "Zn7 -0.061 -1.217 -0.967 +1.30 +0.07", "Zn8 -1.856 1.861 -1.077 +1.35 +0.37", "O9 1.658 1.816 -2.920 -1.30 +0.06", "O10 1.504 1.749 1.039 -1.30 +0.33", "O11 -1.753 1.773 -3.039 -1.28 +0.05", "O12 1.726 -2.063 -0.852 -1.31 -0.51", "O13 -1.585 1.800 1.152 -1.30 +0.26", "O14 -0.089 -1.077 -2.966 -1.27 +0.01", "O15 -1.846 -2.131 -0.945 -1.31 -0.38", "In16 -0.056 0.824 -4.003 +1.94 +0.05", "O17 1.595 3.721 -0.782 -1.30 +0.17"]}, "references": {"F_O(+1)": "One F lies on a 4-fold site of O, with 1 Zn at 2.15 Å, 3 In at 2.29 to 2.31 Å and 1 O at 2.78 Å. The site of O that holds F is of kind 3 of 4, which has 1 Zn at 1.98 Å and 3 In at 2.15 to 2.17 Å in the perfect crystal.", "N_O(-1)": "One N lies on a 4-fold site of O, with 2 Ga at 1.87 Å and 2 Zn at 1.93 to 2.07 Å. The site of O that holds N is of kind 2 of 4, which has 2 Ga at 1.90 Å and 2 Zn at 1.99 to 2.34 Å in the perfect crystal."}, "primitive_cell_Å": ["6.6346 0.0248 0.0275", "-1.6479 2.8543 0.0000", "1.6985 0.9806 8.6074"], "supercell_matrix": [[-2, -3, 1], [0, 3, -1], [-1, -3, -1]], "nearest_image_Å": 13.2}, "run_times": ["r²SCAN relaxation in VASP, with core levels and a triplet's single point, 3 runs (168 atoms): 2,841 to 3,899 s each on 16 vCPUs (AMD EPYC).", "r²SCAN relaxation of the perfect cell in VASP, with core levels (168 atoms): 1,183 s on 16 vCPUs (AMD EPYC).", "r²SCAN single point in VASP, and its Bader charges in critic2, 4 runs (168 atoms): 760 to 1,279 s each on 16 vCPUs (AMD EPYC).", "r²SCAN single points without a core hole and with each, in VASP, from a semilocal warm-up, 5 runs (168 atoms): 829 to 2,516 s each on 16 vCPUs (AMD EPYC, Intel Xeon).", "HSE06 single point without a core hole, in VASP, from a semilocal warm-up, 4 runs (168 atoms): 3,190 to 4,164 s each on 16 vCPUs (AMD EPYC).", "HSE06 single point with a core hole, in VASP, from a semilocal warm-up, 10 runs (168 atoms): 2,156 to 4,472 s each on 16 vCPUs (AMD EPYC, Intel Xeon).", "PBEsol single points without a core hole and with each, in VASP, from a semilocal warm-up, 5 runs (168 atoms): 424 to 3,202 s each on 16 vCPUs (AMD EPYC).", "PBEsol single point without a core hole, in VASP, from a semilocal warm-up (168 atoms): 293 s on 16 vCPUs (AMD EPYC)."]}